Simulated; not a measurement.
{"material": "amorphous Sc₀.₉Al₀.₁O₁.₅ on Si", "family": "amorphous insulators on silicon, germanium and other cubic channels", "design": {"channel": "Si", "host": "Sc", "guest": "Al", "share": 0.1, "nitrogen": 0}, "what": "one periodic stack of amorphous Sc₀.₉Al₀.₁O₁.₅ and Si(001), with two interfaces", "formula": "Al5Sc43O88Si88", "method": "A stack is periodic, with two abrupt interfaces on Si(001), and has no native oxide, interlayer, hydrogen or fixed charge. The insulator has just enough extra anions to take the electrons of the faces' cut bonds. The insulator was melted and quenched between the faces by the learned potential PET-MAD, with every mass set to 25 u, under restraints that keep the channel whole, its back bonds free of anions, the anions apart and the film unpolarised. Then r²SCAN relaxed it for up to about eight steps at one k-point, with the channel's inner planes held, and lined up the two sides by the potentials at their atoms. The insulator's edges are medians over 6 cells of the glass alone, which PET-MAD quenched and r²SCAN relaxed. They are from PBE0 with 1/ε∞ of exact exchange, in one snapshot of PET-MAD's zero-point and 300 K vibrations. The channel's edges are HSE06's at r²SCAN's lattice, with the valence edge raised as spin–orbit coupling raises r²SCAN's. The code is our DFT code, but for the channel's lattice and spin–orbit shift and the glass's ε∞, which are VASP's.", "check_against_measurements": {"summary": "This method failed its check, against internal photoemission from one group on 12 channels and photoemission from seven groups on silicon. Between channels, a change in the insulator's conduction edge over the channel's valence edge was 0.68 eV off (root mean square), where 0.5 was allowed and predicting no change gives 0.70. A change of insulator was 0.69 eV off for electrons, against 0.64, and 0.87 for holes, against 0.92. Without silica, both were about twice as far off as predicting no change. Against internal photoemission, the conduction edges of insulators other than silica lay 0.5 eV too low on silicon, on average, and 0.5 eV too high on germanium. Barriers for holes were 0.7 eV too high on average, and Al₂O₃'s and HfO₂'s on silicon 0.9 to 2.3 eV too high. Nine of the alloy channels weren't compared, SiGe among them. The channel's gap, which the barrier for electrons subtracts, is unchecked, as are the density, the permittivity and the bonds.", "properties": {}}, "caveats": ["The potential feels no long-range field, and it sets where the ions near the interface end up, and so the interface's dipole. Melting eight pairs again in r²SCAN moved their mean barriers by up to 0.7 eV, and the standard errors leave that out.", "A stack has a gap if r²SCAN gives it over 0.3 eV at its one k-point. The others are averaged in, and the mean is unsound if they are the majority.", "By our own rule, a cell is partly crystallised if its cations' strongest Bragg peak is over half a perfect crystal's. Glassy ones have 0.15 to 0.4 of it, and some lie between.", "The hybrid's gaps of these glasses can miss those of real films by about 2 eV either way. Silica's is 9.9 eV against a measured 8.9 (Afanas'ev and Stesmans, 2000)."], "against_photoemission": "This very pair wasn't compared. In the check's Sc₂O₃ on Si, the insulator's conduction edge over the channel's valence edge is 0.33 eV below one group's measured value, and the barrier for holes is 0.51 eV above what follows from that group's gap of the insulator. This design may miss by another amount.", "this_stack": {"electron_barrier_ev": 1.582, "hole_barrier_ev": 3.26, "r2scan_gap_at_one_k_point_ev": 0.608}, "mean_of_all_stacks": {"electron_barrier_ev": 1.549, "hole_barrier_ev": 3.294, "percent_with_a_gap": 100.0}, "partly_crystallised": false, "strongest_bragg_peak_of_the_cations": 0.209, "mean_atom_of_the_channel_faces": {"bonds_to_insulator_anions": 1.938, "bonds_to_insulator_cations": 0.0, "bonds_along_the_face": 0.0, "share_with_under_four_bonds": 0.062}, "largest_force_left_ev_angstrom": 0.049, "quench_ps": 13.8, "structure_from_learned_potential": {"lattice_angstrom": [[10.88, 0.0, 0.0], [0.0, 10.88, 0.0], [0.0, 0.0, 31.83]], "sites_fractional": [["Si", 0.0214, 0.0256, 0.4305], ["Si", 0.2359, 0.2297, 0.4323], ["Si", 0.9741, 0.4741, 0.4118], ["Si", 0.275, 0.7646, 0.4302], ["Si", 0.4709, 0.9845, 0.4251], ["Si", 0.778, 0.2737, 0.4265], ["Si", 0.5179, 0.5148, 0.42], ["Si", 0.7295, 0.7258, 0.4324], ["Si", 0.1377, 0.3703, 0.3848], ["Si", 0.3662, 0.1247, 0.3832], ["Si", 0.1271, 0.8758, 0.3891], ["Si", 0.3745, 0.6293, 0.3825], ["Si", 0.631, 0.371, 0.3828], ["Si", 0.8813, 0.1267, 0.3854], ["Si", 0.629, 0.878, 0.3886], ["Si", 0.8694, 0.6349, 0.3835], ["Si", 0.0019, 0.2517, 0.3416], ["Si", 0.2446, 0.9972, 0.3416], ["Si", 0.0039, 0.7554, 0.3433], ["Si", 0.2515, 0.5023, 0.3414], ["Si", 0.4987, 0.248, 0.3422], ["Si", 0.7516, 0.0015, 0.3438], ["Si", 0.5055, 0.7544, 0.3423], ["Si", 0.7508, 0.5003, 0.3406], ["Si", 0.125, 0.125, 0.2991], ["Si", 0.375, 0.375, 0.2991], ["Si", 0.125, 0.625, 0.2991], ["Si", 0.375, 0.875, 0.2991], ["Si", 0.625, 0.125, 0.2991], ["Si", 0.875, 0.375, 0.2991], ["Si", 0.625, 0.625, 0.2991], ["Si", 0.875, 0.875, 0.2991], ["Si", 0.0, 0.0, 0.2563], ["Si", 0.25, 0.25, 0.2563], ["Si", 0.0, 0.5, 0.2563], ["Si", 0.25, 0.75, 0.2563], ["Si", 0.5, 0.0, 0.2563], ["Si", 0.75, 0.25, 0.2563], ["Si", 0.5, 0.5, 0.2563], ["Si", 0.75, 0.75, 0.2563], ["Si", 0.125, 0.375, 0.2136], ["Si", 0.375, 0.125, 0.2136], ["Si", 0.125, 0.875, 0.2136], ["Si", 0.375, 0.625, 0.2136], ["Si", 0.625, 0.375, 0.2136], ["Si", 0.875, 0.125, 0.2136], ["Si", 0.625, 0.875, 0.2136], ["Si", 0.875, 0.625, 0.2136], ["Si", 0.0, 0.25, 0.1709], ["Si", 0.25, 0.0, 0.1709], ["Si", 0.0, 0.75, 0.1709], ["Si", 0.25, 0.5, 0.1709], ["Si", 0.5, 0.25, 0.1709], ["Si", 0.75, 0.0, 0.1709], ["Si", 0.5, 0.75, 0.1709], ["Si", 0.75, 0.5, 0.1709], ["Si", 0.125, 0.125, 0.1282], ["Si", 0.375, 0.375, 0.1282], ["Si", 0.125, 0.625, 0.1282], ["Si", 0.375, 0.875, 0.1282], ["Si", 0.625, 0.125, 0.1282], ["Si", 0.875, 0.375, 0.1282], ["Si", 0.625, 0.625, 0.1282], ["Si", 0.875, 0.875, 0.1282], ["Si", 0.0016, 0.9999, 0.0837], ["Si", 0.2514, 0.2497, 0.0831], ["Si", 0.998, 0.5017, 0.0846], ["Si", 0.2477, 0.7527, 0.0857], ["Si", 0.4998, 0.0022, 0.0855], ["Si", 0.7489, 0.254, 0.0854], ["Si", 0.4989, 0.5014, 0.083], ["Si", 0.7498, 0.7504, 0.0831], ["Si", 0.123, 0.3771, 0.0412], ["Si", 0.3841, 0.1284, 0.04], ["Si", 0.1338, 0.881, 0.04], ["Si", 0.3693, 0.6306, 0.0418], ["Si", 0.6288, 0.3779, 0.0397], ["Si", 0.8745, 0.129, 0.0431], ["Si", 0.6232, 0.88, 0.0418], ["Si", 0.8782, 0.6277, 0.0389], ["Si", 0.977, 0.2716, 0.999], ["Si", 0.2763, 0.9925, 0.9953], ["Si", 0.0331, 0.7312, 0.9985], ["Si", 0.2299, 0.5184, 0.9983], ["Si", 0.5351, 0.227, 0.9957], ["Si", 0.7389, 0.0189, 0.9996], ["Si", 0.4728, 0.779, 0.0001], ["Si", 0.7687, 0.486, 0.9947], ["Sc", 0.0863, 0.4236, 0.8416], ["Sc", 0.928, 0.6755, 0.6941], ["O", 0.8018, 0.0412, 0.7306], ["O", 0.5678, 0.2581, 0.5296], ["O", 0.3107, 0.6797, 0.6437], ["O", 0.5371, 0.0077, 0.6945], ["Al", 0.0283, 0.405, 0.5945], ["Sc", 0.8468, 0.609, 0.8031], ["O", 0.5895, 0.814, 0.88], ["O", 0.5337, 0.7077, 0.962], ["O", 0.2811, 0.9347, 0.7194], ["O", 0.7702, 0.5565, 0.6838], ["O", 0.893, 0.4423, 0.5689], ["O", 0.7022, 0.5136, 0.5251], ["Sc", 0.1481, 0.1686, 0.9103], ["O", 0.8694, 0.373, 0.9818], ["Sc", 0.1559, 0.8537, 0.6039], ["Sc", 0.7549, 0.8196, 0.854], ["O", 0.8082, 0.985, 0.8744], ["O", 0.9726, 0.9879, 0.804], ["O", 0.2252, 0.0908, 0.8017], ["Sc", 0.5735, 0.731, 0.7698], ["Sc", 0.6227, 0.9064, 0.5681], ["O", 0.7547, 0.1757, 0.8033], ["O", 0.223, 0.0623, 0.9548], ["O", 0.9931, 0.1449, 0.6681], ["O", 0.5402, 0.685, 0.7093], ["O", 0.9782, 0.4362, 0.6487], ["O", 0.5368, 0.3347, 0.8277], ["O", 0.1748, 0.7848, 0.7951], ["O", 0.6859, 0.0148, 0.5204], ["O", 0.0143, 0.2312, 0.9508], ["O", 0.5096, 0.4122, 0.7071], ["O", 0.8194, 0.9621, 0.9625], ["Sc", 0.1639, 0.7875, 0.7343], ["O", 0.7171, 0.6168, 0.8544], ["Sc", 0.4295, 0.9956, 0.6427], ["O", 0.6885, 0.3356, 0.6018], ["O", 0.5353, 0.5755, 0.6288], ["O", 0.28, 0.4567, 0.956], ["Sc", 0.4075, 0.3694, 0.5144], ["O", 0.2316, 0.6899, 0.4706], ["Sc", 0.192, 0.6321, 0.5293], ["O", 0.0334, 0.7385, 0.6334], ["Sc", 0.0427, 0.646, 0.9038], ["O", 0.2889, 0.2682, 0.8812], ["O", 0.1267, 0.1299, 0.4419], ["Sc", 0.4269, 0.685, 0.5879], ["Sc", 0.5632, 0.611, 0.5057], ["O", 0.7713, 0.7294, 0.4802], ["O", 0.9316, 0.7647, 0.8726], ["O", 0.7937, 0.0098, 0.6232], ["O", 0.4909, 0.5261, 0.8885], ["O", 0.4005, 0.554, 0.5376], ["Sc", 0.7183, 0.9885, 0.6794], ["O", 0.1636, 0.4909, 0.5886], ["O", 0.7339, 0.231, 0.4727], ["Sc", 0.7906, 0.4798, 0.6238], ["Sc", 0.1431, 0.0378, 0.6903], ["Sc", 0.2584, 0.3148, 0.617], ["O", 0.6089, 0.6305, 0.4362], ["O", 0.0613, 0.0223, 0.8834], ["Sc", 0.682, 0.4457, 0.7244], ["O", 0.8042, 0.3045, 0.7184], ["O", 0.09, 0.256, 0.5977], ["Sc", 0.9947, 0.2964, 0.6984], ["Sc", 0.8775, 0.8367, 0.6144], ["O", 0.9524, 0.9804, 0.4719], ["Sc", 0.3719, 0.2872, 0.7062], ["Sc", 0.7586, 0.3326, 0.5417], ["Sc", 0.528, 0.2369, 0.5956], ["O", 0.7862, 0.6577, 0.607], ["O", 0.8687, 0.1716, 0.5516], ["Al", 0.641, 0.2133, 0.8424], ["O", 0.3025, 0.8673, 0.8592], ["Sc", 0.5705, 0.5147, 0.8309], ["O", 0.9214, 0.7098, 0.7533], ["Sc", 0.37, 0.2324, 0.8221], ["Sc", 0.9331, 0.921, 0.9164], ["Sc", 0.6477, 0.7031, 0.656], ["Sc", 0.9518, 0.1218, 0.6053], ["Sc", 0.4747, 0.9289, 0.853], ["O", 0.7932, 0.8157, 0.6769], ["O", 0.5202, 0.0555, 0.5923], ["O", 0.0154, 0.6512, 0.5296], ["O", 0.2619, 0.7644, 0.5648], ["Sc", 0.2935, 0.6989, 0.8333], ["O", 0.185, 0.215, 0.7161], ["O", 0.2792, 0.4317, 0.6679], ["O", 0.5118, 0.0758, 0.4619], ["O", 0.9725, 0.4875, 0.8948], ["Sc", 0.8886, 0.8957, 0.7599], ["O", 0.9897, 0.2173, 0.7606], ["Al", 0.8293, 0.1839, 0.7555], ["O", 0.1092, 0.6319, 0.7051], ["O", 0.3784, 0.8729, 0.4406], ["Sc", 0.8393, 0.651, 0.5378], ["O", 0.3754, 0.3142, 0.573], ["O", 0.0352, 0.9017, 0.7137], ["O", 0.2903, 0.292, 0.4737], ["O", 0.8048, 0.8386, 0.5566], ["O", 0.7304, 0.5287, 0.948], ["O", 0.0129, 0.2595, 0.8677], ["O", 0.3952, 0.2041, 0.6491], ["O", 0.2143, 0.336, 0.7996], ["Sc", 0.4266, 0.5615, 0.6777], ["O", 0.0016, 0.7792, 0.9512], ["Sc", 0.4268, 0.0095, 0.7476], ["Sc", 0.8686, 0.9953, 0.5264], ["O", 0.7578, 0.2498, 0.8796], ["Sc", 0.8979, 0.119, 0.8464], ["O", 0.6831, 0.5489, 0.7754], ["O", 0.5434, 0.7582, 0.543], ["O", 0.4904, 0.2842, 0.9521], ["O", 0.8814, 0.3834, 0.4371], ["O", 0.1247, 0.618, 0.9806], ["Sc", 0.1436, 0.9472, 0.8299], ["Al", 0.6167, 0.1378, 0.4959], ["Al", 0.1494, 0.211, 0.7725], ["O", 0.2375, 0.9849, 0.6369], ["O", 0.543, 0.8348, 0.6249], ["O", 0.1771, 0.5893, 0.8629], ["O", 0.5138, 0.1071, 0.8459], ["O", 0.4168, 0.1901, 0.7572], ["O", 0.4866, 0.8884, 0.7891], ["O", 0.7387, 0.8096, 0.7916], ["O", 0.4501, 0.6335, 0.8042], ["Sc", 0.6148, 0.6386, 0.914], ["O", 0.3744, 0.8827, 0.9821], ["O", 0.963, 0.4802, 0.8033], ["Sc", 0.1598, 0.5827, 0.6474], ["Sc", 0.3933, 0.3873, 0.916], ["Sc", 0.8855, 0.3393, 0.912], ["O", 0.6376, 0.1213, 0.9834], ["O", 0.4852, 0.4649, 0.4663], ["O", 0.0094, 0.9567, 0.5835]]}, "structure_after_r2scan": {"lattice_angstrom": [[10.88, 0.0, 0.0], [0.0, 10.88, 0.0], [0.0, 0.0, 31.83]], "sites_fractional": [["Si", 0.0205, 0.023, 0.431], ["Si", 0.2324, 0.2251, 0.4319], ["Si", 0.969, 0.4663, 0.4107], ["Si", 0.2722, 0.7599, 0.4319], ["Si", 0.4664, 0.9775, 0.4264], ["Si", 0.7762, 0.2706, 0.4275], ["Si", 0.5179, 0.5106, 0.4217], ["Si", 0.7275, 0.72, 0.4334], ["Si", 0.1368, 0.3675, 0.3849], ["Si", 0.3654, 0.1201, 0.3843], ["Si", 0.126, 0.8724, 0.3903], ["Si", 0.3728, 0.6248, 0.3846], ["Si", 0.6293, 0.368, 0.3838], ["Si", 0.8797, 0.1238, 0.3864], ["Si", 0.6277, 0.8745, 0.3904], ["Si", 0.8678, 0.6322, 0.3841], ["Si", 0.9984, 0.2493, 0.3418], ["Si", 0.2429, 0.9951, 0.342], ["Si", 0.0029, 0.7541, 0.3434], ["Si", 0.2507, 0.5011, 0.3416], ["Si", 0.4963, 0.2453, 0.3425], ["Si", 0.7494, 0.999, 0.3442], ["Si", 0.5036, 0.7511, 0.3432], ["Si", 0.7485, 0.4972, 0.3407], ["Si", 0.125, 0.125, 0.2991], ["Si", 0.375, 0.375, 0.2991], ["Si", 0.125, 0.625, 0.2991], ["Si", 0.375, 0.875, 0.2991], ["Si", 0.625, 0.125, 0.2991], ["Si", 0.875, 0.375, 0.2991], ["Si", 0.625, 0.625, 0.2991], ["Si", 0.875, 0.875, 0.2991], ["Si", 0.0, 0.0, 0.2563], ["Si", 0.25, 0.25, 0.2563], ["Si", 0.0, 0.5, 0.2563], ["Si", 0.25, 0.75, 0.2563], ["Si", 0.5, 0.0, 0.2563], ["Si", 0.75, 0.25, 0.2563], ["Si", 0.5, 0.5, 0.2563], ["Si", 0.75, 0.75, 0.2563], ["Si", 0.125, 0.375, 0.2136], ["Si", 0.375, 0.125, 0.2136], ["Si", 0.125, 0.875, 0.2136], ["Si", 0.375, 0.625, 0.2136], ["Si", 0.625, 0.375, 0.2136], ["Si", 0.875, 0.125, 0.2136], ["Si", 0.625, 0.875, 0.2136], ["Si", 0.875, 0.625, 0.2136], ["Si", 0.0, 0.25, 0.1709], ["Si", 0.25, 0.0, 0.1709], ["Si", 0.0, 0.75, 0.1709], ["Si", 0.25, 0.5, 0.1709], ["Si", 0.5, 0.25, 0.1709], ["Si", 0.75, 0.0, 0.1709], ["Si", 0.5, 0.75, 0.1709], ["Si", 0.75, 0.5, 0.1709], ["Si", 0.125, 0.125, 0.1282], ["Si", 0.375, 0.375, 0.1282], ["Si", 0.125, 0.625, 0.1282], ["Si", 0.375, 0.875, 0.1282], ["Si", 0.625, 0.125, 0.1282], ["Si", 0.875, 0.375, 0.1282], ["Si", 0.625, 0.625, 0.1282], ["Si", 0.875, 0.875, 0.1282], ["Si", 0.0028, 0.998, 0.0846], ["Si", 0.2528, 0.2475, 0.084], ["Si", 0.9994, 0.4994, 0.085], ["Si", 0.2497, 0.75, 0.0858], ["Si", 0.5014, 1.0, 0.0857], ["Si", 0.7502, 0.2527, 0.086], ["Si", 0.5003, 0.4997, 0.0838], ["Si", 0.7508, 0.7486, 0.0838], ["Si", 0.1243, 0.3726, 0.0421], ["Si", 0.3833, 0.1256, 0.0409], ["Si", 0.1325, 0.8775, 0.0409], ["Si", 0.3719, 0.6262, 0.0421], ["Si", 0.6288, 0.3755, 0.0407], ["Si", 0.8755, 0.1258, 0.0444], ["Si", 0.6244, 0.8757, 0.0422], ["Si", 0.8778, 0.6243, 0.0398], ["Si", 0.9771, 0.2674, 0.0008], ["Si", 0.2758, 0.987, 0.9977], ["Si", 0.0336, 0.7253, 0.0006], ["Si", 0.2321, 0.5128, 0.0], ["Si", 0.5358, 0.2229, 0.9982], ["Si", 0.7404, 0.0158, 0.0017], ["Si", 0.4743, 0.7747, 0.001], ["Si", 0.7698, 0.4815, 0.9965], ["Sc", 0.084, 0.4145, 0.8431], ["Sc", 0.9368, 0.6413, 0.6894], ["O", 0.8076, 0.0292, 0.7346], ["O", 0.5598, 0.2511, 0.53], ["O", 0.3277, 0.6722, 0.6469], ["O", 0.5479, 0.0063, 0.694], ["Al", 0.0147, 0.4159, 0.6054], ["Sc", 0.8414, 0.5958, 0.8003], ["O", 0.5936, 0.8044, 0.8789], ["O", 0.533, 0.7063, 0.9616], ["O", 0.3038, 0.9412, 0.7138], ["O", 0.7585, 0.5426, 0.6777], ["O", 0.8772, 0.4324, 0.5794], ["O", 0.6925, 0.516, 0.5398], ["Sc", 0.1476, 0.1588, 0.9117], ["O", 0.87, 0.3682, 0.9835], ["Sc", 0.1463, 0.853, 0.6004], ["Sc", 0.7614, 0.8097, 0.8534], ["O", 0.8089, 0.9749, 0.8759], ["O", 0.9691, 0.9658, 0.8053], ["O", 0.2236, 0.0813, 0.8032], ["Sc", 0.5771, 0.7182, 0.7712], ["Sc", 0.6194, 0.9032, 0.5685], ["O", 0.7558, 0.1659, 0.8051], ["O", 0.2206, 0.0548, 0.9569], ["O", 0.9874, 0.1317, 0.6716], ["O", 0.5404, 0.6784, 0.7106], ["O", 0.0041, 0.455, 0.6613], ["O", 0.5355, 0.322, 0.8312], ["O", 0.183, 0.7791, 0.7917], ["O", 0.6828, 0.0173, 0.5228], ["O", 0.0147, 0.2234, 0.9529], ["O", 0.5164, 0.3987, 0.7061], ["O", 0.8219, 0.9584, 0.9647], ["Sc", 0.1896, 0.79, 0.7307], ["O", 0.7176, 0.6058, 0.8537], ["Sc", 0.4232, 0.9785, 0.6461], ["O", 0.6686, 0.3155, 0.6022], ["O", 0.5479, 0.568, 0.6274], ["O", 0.2807, 0.4525, 0.9571], ["Sc", 0.4026, 0.3618, 0.5144], ["O", 0.2261, 0.6862, 0.4729], ["Sc", 0.1892, 0.6266, 0.5314], ["O", 0.0348, 0.7405, 0.6348], ["Sc", 0.0432, 0.6366, 0.9055], ["O", 0.2907, 0.2569, 0.8835], ["O", 0.1251, 0.1259, 0.4446], ["Sc", 0.4282, 0.6821, 0.5891], ["Sc", 0.5607, 0.6038, 0.5083], ["O", 0.7708, 0.7182, 0.4818], ["O", 0.9313, 0.7555, 0.8755], ["O", 0.7909, 0.0107, 0.6234], ["O", 0.493, 0.5178, 0.8896], ["O", 0.3994, 0.5471, 0.54], ["Sc", 0.7278, 0.9945, 0.6811], ["O", 0.1564, 0.4879, 0.592], ["O", 0.7302, 0.2284, 0.4741], ["Sc", 0.7216, 0.4938, 0.6126], ["Sc", 0.1467, 0.0372, 0.6894], ["Sc", 0.2497, 0.3142, 0.6179], ["O", 0.6056, 0.6274, 0.4391], ["O", 0.0618, 0.012, 0.8839], ["Sc", 0.6887, 0.4329, 0.722], ["O", 0.8113, 0.2924, 0.7203], ["O", 0.0735, 0.264, 0.6086], ["Sc", 0.9991, 0.2888, 0.7007], ["Sc", 0.8758, 0.8368, 0.6162], ["O", 0.951, 0.9777, 0.4729], ["Sc", 0.3732, 0.2792, 0.7059], ["Sc", 0.7543, 0.3183, 0.545], ["Sc", 0.5112, 0.2193, 0.5944], ["O", 0.7809, 0.6727, 0.6083], ["O", 0.8674, 0.1722, 0.5529], ["Al", 0.6418, 0.2009, 0.8443], ["O", 0.3027, 0.8531, 0.8588], ["Sc", 0.5716, 0.5024, 0.832], ["O", 0.9108, 0.6843, 0.7471], ["Sc", 0.37, 0.2224, 0.8245], ["Sc", 0.9333, 0.9123, 0.9182], ["Sc", 0.6502, 0.7107, 0.6595], ["Sc", 0.9446, 0.1221, 0.6076], ["Sc", 0.4754, 0.9156, 0.8526], ["O", 0.7949, 0.8185, 0.6784], ["O", 0.5072, 0.0398, 0.5936], ["O", 0.0145, 0.6603, 0.5381], ["O", 0.2626, 0.754, 0.5676], ["Sc", 0.2917, 0.6875, 0.8319], ["O", 0.1838, 0.2136, 0.7172], ["O", 0.2894, 0.4277, 0.6687], ["O", 0.5046, 0.0682, 0.4641], ["O", 0.9756, 0.4763, 0.8974], ["Sc", 0.8965, 0.8763, 0.7572], ["O", 0.9933, 0.2069, 0.7641], ["Al", 0.8347, 0.1731, 0.758], ["O", 0.1238, 0.6374, 0.7059], ["O", 0.3753, 0.8673, 0.444], ["Sc", 0.8364, 0.6621, 0.5399], ["O", 0.3596, 0.3008, 0.5719], ["O", 0.054, 0.9032, 0.7181], ["O", 0.2857, 0.2906, 0.4735], ["O", 0.8039, 0.8432, 0.557], ["O", 0.7297, 0.527, 0.9503], ["O", 0.0123, 0.249, 0.8696], ["O", 0.3845, 0.1938, 0.6496], ["O", 0.2156, 0.3267, 0.8021], ["Sc", 0.4385, 0.5498, 0.6777], ["O", 0.0013, 0.7707, 0.953], ["Sc", 0.4436, 0.0063, 0.7475], ["Sc", 0.8675, 0.9974, 0.5269], ["O", 0.7576, 0.2368, 0.8818], ["Sc", 0.9002, 0.1057, 0.8472], ["O", 0.6799, 0.5321, 0.7746], ["O", 0.5425, 0.7542, 0.5437], ["O", 0.4902, 0.2807, 0.9545], ["O", 0.8795, 0.3807, 0.4394], ["O", 0.1265, 0.6128, 0.9836], ["Sc", 0.143, 0.9351, 0.8294], ["Al", 0.6115, 0.134, 0.4956], ["Al", 0.1529, 0.2032, 0.774], ["O", 0.2312, 0.9738, 0.6358], ["O", 0.537, 0.8251, 0.6258], ["O", 0.1736, 0.5824, 0.8626], ["O", 0.514, 0.0938, 0.8458], ["O", 0.4158, 0.1837, 0.758], ["O", 0.4913, 0.8772, 0.7889], ["O", 0.7466, 0.7909, 0.7914], ["O", 0.4515, 0.6229, 0.8053], ["Sc", 0.6155, 0.6329, 0.9144], ["O", 0.3749, 0.8788, 0.9844], ["O", 0.96, 0.4687, 0.8049], ["Sc", 0.1733, 0.5805, 0.6497], ["Sc", 0.3942, 0.3801, 0.9172], ["Sc", 0.8872, 0.3269, 0.9133], ["O", 0.6386, 0.1179, 0.9859], ["O", 0.49, 0.4584, 0.4687], ["O", 0.0034, 0.9615, 0.5833]]}, "definitions": "The barrier for holes is the channel's valence edge less the insulator's, and that for electrons is the insulator's conduction edge less the channel's. By our own rule, the glass's valence edge passes over one filled level for every 20 anions, which in oxides usually puts it 0.2 to 0.7 eV under the highest, and with nitrogen can put it further. Its conduction edge passes over up to as many empty levels that are spread over fewer than ten atoms.", "run_times": ["r²SCAN and HSE06 on the channel's crystal in our DFT code (8 atoms): 26 s on 16 vCPUs (Intel Xeon).", "melt, quench and vibrations of the glass with PET-MAD, 6 runs (105 atoms): 1,690 to 1,758 s each on 4 vCPUs (AMD EPYC).", "r²SCAN relaxation of the glass in our DFT code, 6 runs (105 atoms): 90 to 302 s each on 16 vCPUs (AMD EPYC, Intel Xeon).", "levels of the glass in our DFT code, once with HSE06 and twice with dielectric-dependent PBE0, 6 runs (105 atoms): 228 to 776 s each on 16 vCPUs (AMD EPYC, Intel Xeon).", "melt and quench of the insulator on the channel with PET-MAD, 10 runs (224 atoms): 594 to 1,615 s each on 16 vCPUs (AMD EPYC, Intel Xeon).", "r²SCAN relaxation of the stack in our DFT code, 10 runs (224 atoms): 100 to 568 s each on 16 vCPUs (AMD EPYC, Intel Xeon)."]}